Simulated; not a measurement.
{"series": "β-Hydride elimination from NEt2 in M(NEt2), in the gas", "what_changes": "the central atom, M", "about": "These values are gathered from the members' own records, and the series may have further members that aren't given here. A pair of members is compared in the methods that have both. The methods disagree on it if two put it in opposite orders, each by more than any stated margin, and it's otherwise too close to tell if one is within that margin. Signs are counted likewise. A percentage is null where the mean size is within the margin. Agreement between methods doesn't show that they're right.", "quantities": [{"quantity": "the reaction's enthalpy at 298 K, in kJ/mol", "methods_and_checks": ["Single points, in Gaussian bases, on PBE0-D3(BJ) structures, with shared vibrational and spin–orbit terms. CCSD(T) is in a triple-zeta basis, with MP2's correction to quadruple zeta. A member may never have been made. The check that follows covers only the members that are marked as within it. On 16 measured enthalpies of reductive elimination (of H2, CH4, SiH4 or a halogen, mostly from groups 13 and 14), ωB97M-V is off by a mean of 11 kJ/mol (3.7%), and passes the marks that were set beforehand."], "members": [{"member": "Li(NEt2)", "ωB97M-V": 133.7, "PBE0-D3(BJ)": 149.7, "r²SCAN-D4": 142.0, "ωB97M(2)": 137.2, "CCSD(T)": 140.9}, {"member": "Cu(NEt2)", "ωB97M-V": 48.2, "PBE0-D3(BJ)": 61.3, "r²SCAN-D4": 65.5, "ωB97M(2)": 62.1, "CCSD(T)": 67.0}, {"member": "Ag(NEt2)", "ωB97M-V": 23.9, "PBE0-D3(BJ)": 35.9, "r²SCAN-D4": 37.1, "ωB97M(2)": 32.7, "CCSD(T)": 34.6}, {"member": "Ga(NEt2)", "ωB97M-V": 151.3, "PBE0-D3(BJ)": 164.5, "r²SCAN-D4": 164.8, "ωB97M(2)": 158.3, "CCSD(T)": 156.6}, {"member": "In(NEt2)", "ωB97M-V": 125.1, "PBE0-D3(BJ)": 137.8, "r²SCAN-D4": 138.3, "ωB97M(2)": 133.5, "CCSD(T)": 131.3}], "agreement": {"margin": 4.0, "all methods": {"on_each_member's_sign": {"agree": 5, "disagree": 0}, "on_each_pair's_order": {"agree": 9, "disagree": 0, "too_close_to_tell": 1}}, "PBE0-D3(BJ) against ωB97M-V": {"on_each_member's_sign": {"agree": 5, "disagree": 0}, "on_each_pair's_order": {"agree": 10, "disagree": 0}, "mean_difference": 13.4, "mean_absolute_difference_as_percent_of_the_mean_size": 13.9, "mean_absolute_difference_in_changes_between_members_as_percent_of_their_mean_size": 2.5}, "r²SCAN-D4 against ωB97M-V": {"on_each_member's_sign": {"agree": 5, "disagree": 0}, "on_each_pair's_order": {"agree": 9, "disagree": 0, "too_close_to_tell": 1}, "mean_difference": 13.1, "mean_absolute_difference_as_percent_of_the_mean_size": 13.6, "mean_absolute_difference_in_changes_between_members_as_percent_of_their_mean_size": 5.4}, "ωB97M(2) against ωB97M-V": {"on_each_member's_sign": {"agree": 5, "disagree": 0}, "on_each_pair's_order": {"agree": 9, "disagree": 0, "too_close_to_tell": 1}, "mean_difference": 8.32, "mean_absolute_difference_as_percent_of_the_mean_size": 8.6, "mean_absolute_difference_in_changes_between_members_as_percent_of_their_mean_size": 6.6}, "CCSD(T) against ωB97M-V": {"on_each_member's_sign": {"agree": 5, "disagree": 0}, "on_each_pair's_order": {"agree": 10, "disagree": 0}, "mean_difference": 9.64, "mean_absolute_difference_as_percent_of_the_mean_size": 10.0, "mean_absolute_difference_in_changes_between_members_as_percent_of_their_mean_size": 9.3}}}, {"quantity": "the saddle point's enthalpy over the separate reactants at 298 K, in kJ/mol", "methods_and_checks": ["Single points, in Gaussian bases, on PBE0-D3(BJ) structures, with shared vibrational and spin–orbit terms. CCSD(T) is in a triple-zeta basis, with MP2's correction to quadruple zeta. A member may never have been made. The check that follows covers only the members that are marked as within it. A check on 9 measured activation energies (of β-hydride elimination from alkyls of B, Al and Ga, and of the decay of SiH4, Si2H6 and GeH4) missed its marks, as only 5 gave a saddle in PBE0. With ωB97M-V added for such saddles, 9 of the same cases give one, and ωB97M-V is off by a mean of 10 kJ/mol (6.3%), and most on Si2H6, whose saddle lies under its products. Its changes between like molecules are 83% off, and too few are clear for a verdict."], "members": [{"member": "Li(NEt2)", "note": "In enthalpy the saddle lies below the separate products, so parting those takes more than this barrier.", "ωB97M-V": 84.5, "PBE0-D3(BJ)": 89.0, "r²SCAN-D4": 80.5, "ωB97M(2)": 89.1, "CCSD(T)": 90.4}, {"member": "Cu(NEt2)", "ωB97M-V": 132.6, "PBE0-D3(BJ)": 137.0, "r²SCAN-D4": 134.9, "ωB97M(2)": 135.1, "CCSD(T)": 127.3}, {"member": "Ag(NEt2)", "ωB97M-V": 141.0, "PBE0-D3(BJ)": 150.4, "r²SCAN-D4": 150.2, "ωB97M(2)": 149.0, "CCSD(T)": 154.2}, {"member": "Ga(NEt2)", "note": "In enthalpy the saddle lies below the separate products, so parting those takes more than this barrier.", "ωB97M-V": 131.8, "PBE0-D3(BJ)": 130.4, "r²SCAN-D4": 120.0, "ωB97M(2)": 134.9, "CCSD(T)": 133.2}, {"member": "In(NEt2)", "note": "In enthalpy the saddle lies below the separate products, so parting those takes more than this barrier.", "ωB97M-V": 118.9, "PBE0-D3(BJ)": 118.0, "r²SCAN-D4": 107.8, "ωB97M(2)": 122.1, "CCSD(T)": 119.8}], "agreement": {"margin": 4.0, "all methods": {"on_each_member's_sign": {"agree": 5, "disagree": 0}, "on_each_pair's_order": {"agree": 9, "disagree": 1}}, "PBE0-D3(BJ) against ωB97M-V": {"on_each_member's_sign": {"agree": 5, "disagree": 0}, "on_each_pair's_order": {"agree": 9, "disagree": 0, "too_close_to_tell": 1}, "mean_difference": 3.2, "mean_absolute_difference_as_percent_of_the_mean_size": 3.4, "mean_absolute_difference_in_changes_between_members_as_percent_of_their_mean_size": 21.3}, "r²SCAN-D4 against ωB97M-V": {"on_each_member's_sign": {"agree": 5, "disagree": 0}, "on_each_pair's_order": {"agree": 9, "disagree": 0, "too_close_to_tell": 1}, "mean_difference": -3.08, "mean_absolute_difference_as_percent_of_the_mean_size": 6.3, "mean_absolute_difference_in_changes_between_members_as_percent_of_their_mean_size": 43.7}, "ωB97M(2) against ωB97M-V": {"on_each_member's_sign": {"agree": 5, "disagree": 0}, "on_each_pair's_order": {"agree": 9, "disagree": 0, "too_close_to_tell": 1}, "mean_difference": 4.28, "mean_absolute_difference_as_percent_of_the_mean_size": 3.5, "mean_absolute_difference_in_changes_between_members_as_percent_of_their_mean_size": 9.9}, "CCSD(T) against ωB97M-V": {"on_each_member's_sign": {"agree": 5, "disagree": 0}, "on_each_pair's_order": {"agree": 9, "disagree": 0, "too_close_to_tell": 1}, "mean_difference": 3.22, "mean_absolute_difference_as_percent_of_the_mean_size": 4.4, "mean_absolute_difference_in_changes_between_members_as_percent_of_their_mean_size": 33.1}}}]}